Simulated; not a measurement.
{"material": "amorphous SiO₂/largely crystalline HfO₂ with an oxide layer of 50% Ba and 50% In, at 3.6×10¹⁴ cations/cm²", "family": "thinner and thicker dipole layers between amorphous silica and largely crystalline hafnia", "design": {"dopant": "Ba", "codopant": "In", "share": 50, "cations": 4}, "added_cations_1e14_per_cm2": {"Ba": 1.81, "In": 1.81}, "method": "Learned potentials made this structure. NEP89 quenched the two films, and PET-MAD relaxed them, and then, with every mass set to 25 u, melted the middle of the stack at 5000 K, held it at 3200 K for 4.5 ps, cooled it to 1400 K in 9 ps and then to 100 K, and relaxed it. r²SCAN at 500 eV (PAW, Γ point, dipole correction) then relaxed it for up to 12 steps, towards 0.12 eV/Å. Atoms tagged 0 stayed where the potentials put them, and those tagged 2 moved as one body. The undoped stacks' and crystalline oxides' values were calculated beforehand in the DFT code, with the same PAW files. A threshold shift is the vacuum step of a blank, which is the same stack with a layer of HfO₂, less this stack's. The blank's layer has as many cations as this one. What HSE06 adds to the blank is taken from a blank with eight. No cell was tested for whether bonds still join the silica to the hafnia.", "check_against_measurements": "At this dose the method failed its check. With La, Al and Y, mean shifts from the blank were 0.165 V off, where predicting no shift gives 0.166, though the three came out in the measured order. From the stack with no layer, which wasn't the check's zero, they were 0.05 V off. The measured values were interpolated or scaled from other doses, and the other elements and quantities are unchecked at this one. No measured shift was compared for Ba. No measured shift was compared for In.", "limits": "There is no silicon channel, gate metal or fixed charge, and the layer was put at the interface by hand. The potentials have no explicit long-range electrostatics. PET-MAD's energies favour large dipoles more than r²SCAN's do, so it probably exaggerates differences between layers. The slab's free faces can set its gap. The melt's height is fixed by an assumed volume for each oxide, which the added thickness mostly repeats.", "note": "This is one small glass. Its step scatters from glass to glass by 0.6 to 1.2 V, depending on the layer, so only the mean of many is a prediction. A state's shares are as the DFT code divides it among the atoms, and another division would give other shares.", "zero_of_the_shifts": "The blank only adds HfO₂ to HfO₂, which should shift nothing, yet its vacuum step lies 0.21 ± 0.05 V from that of the stack with no layer, for an unknown cause. So the zero of these shifts is unsure by about that much, and those from the blank were mostly more negative than the measured ones.", "threshold_shift_of_all_cells_V": {"mean": -0.468, "standard_error": 0.082, "cells": 128, "mean_from_the_stack_with_no_layer": -0.255}, "r2SCAN": {"vacuum_step_hafnia_less_silica_eV": -0.581, "slab_gap_eV": 3.916, "highest_filled_state_shares": {"Si": 0.0, "O": 0.95, "Hf": 0.04, "Ba": 0.0, "In": 0.0}, "lowest_empty_state_shares": {"Si": 0.06, "O": 0.58, "Hf": 0.03, "Ba": 0.01, "In": 0.33}, "threshold_shift_V": -0.775, "largest_force_left_eV_per_angstrom": 0.098, "dopants": {"Ba": {"effective_coordination_number": 7.01, "oxygen_bond_angstrom": 2.781, "share_of_its_oxygens_on_Si": 0.5, "share_of_its_oxygens_on_Hf": 0.57}, "In": {"effective_coordination_number": 5.05, "oxygen_bond_angstrom": 2.152, "share_of_its_oxygens_on_Si": 0.62, "share_of_its_oxygens_on_Hf": 0.5}}, "Si_O_Si_bridges": 44, "oxygens_on_one_Si": 8, "O_O_bonds": 0}, "structure_from_the_learned_potentials": {"cell_angstrom": [10.5, 10.5, 28.0], "elements": "Si Si O O O O Si Si O Si Si Si O O Si O O O O O Si Si Si O Si Si O O Si Si O Si O O O O O Si Si O O O O O O O O O O O Si O Si O O O Si O O O Si O O O O O O O O Si Si O O O O O O O O Hf Hf O Hf Hf O O Hf O O Hf Hf O O O Hf O O O O O O O Hf O O Hf Hf Hf Hf O O Hf Hf O O O Hf Hf O O O O O O Hf O O Hf Hf O O O O Hf O O Hf O O O Hf O Hf O Ba O O In O O Ba In O", "tags": "010100010111011111010101011000001110111100011011101101011010000110011010122222112222222112211212121211111112222112212221112122121212211111221111111111111", "positions_angstrom": [[0.085, 1.847, 6.363], [1.065, 8.162, 9.435], [5.733, 1.923, 9.025], [1.575, 2.094, 11.103], [9.48, 2.924, 5.731], [9.494, 8.159, 6.302], [8.336, 3.964, 6.358], [0.936, 8.936, 12.496], [6.788, 7.422, 6.073], [2.892, 3.079, 11.304], [6.826, 2.234, 10.154], [4.452, 1.972, 13.849], [6.843, 3.628, 5.784], [4.242, 7.655, 12.722], [5.176, 7.755, 11.401], [1.844, 7.944, 13.423], [5.942, 6.286, 11.362], [9.934, 8.413, 12.722], [8.656, 5.58, 6.254], [7.49, 7.529, 13.258], [0.212, 9.227, 6.654], [0.539, 3.386, 11.237], [4.4, 2.756, 8.63], [10.094, 3.38, 12.531], [8.275, 7.118, 6.734], [8.784, 7.156, 9.81], [1.342, 8.876, 10.895], [4.267, 8.167, 5.291], [3.259, 9.254, 6.042], [3.869, 7.798, 8.41], [1.657, 8.867, 5.93], [5.261, 3.991, 6.045], [8.209, 2.283, 13.916], [8.357, 5.756, 10.482], [0.937, 10.465, 13.117], [4.216, 2.88, 5.42], [5.865, 9.233, 11.612], [6.352, 0.065, 12.383], [7.091, 5.143, 11.256], [3.66, 3.332, 9.924], [1.594, 2.156, 5.814], [10.28, 0.24, 6.167], [2.362, 7.375, 8.838], [4.614, 7.897, 9.866], [3.102, 1.783, 14.74], [8.092, 7.309, 8.355], [8.319, 1.788, 9.668], [3.952, 2.721, 12.455], [6.63, 3.815, 10.451], [3.715, 9.208, 7.612], [8.78, 3.734, 13.499], [8.295, 8.367, 10.768], [5.203, 6.975, 5.97], [7.574, 4.537, 12.688], [8.313, 3.641, 7.939], [7.905, 10.104, 12.863], [8.358, 8.502, 12.413], [0.012, 2.103, 7.964], [10.391, 7.074, 9.667], [4.516, 6.73, 7.41], [3.172, 1.799, 6.09], [5.078, 5.465, 5.345], [3.427, 1.845, 7.702], [1.861, 4.364, 11.624], [10.161, 3.632, 9.923], [3.462, 0.288, 5.534], [4.916, 3.97, 7.657], [5.289, 0.604, 13.484], [6.531, 1.333, 11.429], [9.313, 2.744, 8.832], [3.346, 7.782, 14.113], [0.502, 9.185, 8.272], [10.241, 9.806, 15.474], [4.319, 4.239, 20.896], [1.843, 2.484, 22.654], [4.652, 5.989, 22.708], [9.901, 2.481, 22.708], [1.843, 5.986, 22.654], [5.305, 0.709, 16.872], [9.502, 5.938, 17.547], [3.209, 9.486, 21.181], [7.092, 9.487, 22.652], [5.797, 7.735, 22.282], [0.545, 4.231, 22.283], [4.319, 0.737, 20.897], [1.791, 7.736, 20.695], [0.544, 7.732, 22.282], [0.116, 7.57, 17.078], [8.164, 2.494, 18.991], [0.547, 0.732, 22.284], [8.46, 9.484, 21.18], [9.29, 4.73, 14.626], [2.9, 2.475, 19.024], [9.571, 0.733, 20.896], [4.501, 2.671, 16.735], [7.042, 7.732, 20.695], [2.951, 4.172, 16.935], [1.843, 9.484, 22.654], [0.414, 9.64, 18.502], [7.093, 5.987, 22.655], [8.171, 4.299, 17.092], [2.982, 9.522, 19.063], [6.766, 4.273, 18.571], [5.466, 4.494, 16.883], [5.678, 2.545, 18.467], [1.489, 7.751, 18.61], [1.647, 4.171, 18.553], [3.208, 5.988, 21.181], [5.794, 0.735, 22.283], [4.651, 9.485, 22.708], [7.089, 2.484, 22.652], [4.186, 9.451, 17.228], [9.387, 9.273, 17.213], [9.902, 5.982, 22.706], [1.792, 4.235, 20.698], [5.618, 6.043, 18.797], [8.458, 2.482, 21.182], [8.459, 5.983, 21.18], [4.649, 2.488, 22.709], [5.671, 9.512, 18.692], [2.869, 7.76, 17.235], [5.385, 7.717, 16.89], [9.569, 4.231, 20.897], [0.1, 1.961, 15.529], [3.209, 2.487, 21.18], [7.041, 0.734, 20.696], [0.238, 4.372, 17.028], [5.794, 4.236, 22.284], [9.45, 2.608, 17.093], [7.039, 4.236, 20.698], [8.175, 5.997, 19.076], [1.792, 0.737, 20.696], [9.57, 7.734, 20.894], [6.737, 7.758, 18.552], [8.176, 9.441, 18.974], [2.931, 5.887, 18.975], [6.832, 0.774, 18.454], [0.388, 2.303, 18.457], [4.32, 7.737, 20.894], [9.901, 9.482, 22.707], [1.708, 0.761, 18.661], [0.425, 5.94, 18.98], [4.117, 6.078, 17.272], [2.636, 0.426, 16.945], [1.453, 4.394, 14.669], [8.112, 7.6, 17.004], [8.371, 0.736, 17.028], [1.8, 0.137, 15.063], [3.604, 6.433, 15.003], [3.494, 9.162, 15.015], [6.729, 5.926, 14.884], [9.472, 0.713, 14.163], [5.268, 2.939, 14.85]]}, "structure_after_r2SCAN": {"cell_angstrom": [10.5, 10.5, 28.0], "elements": "Si Si O O O O Si Si O Si Si Si O O Si O O O O O Si Si Si O Si Si O O Si Si O Si O O O O O Si Si O O O O O O O O O O O Si O Si O O O Si O O O Si O O O O O O O O Si Si O O O O O O O O Hf Hf O Hf Hf O O Hf O O Hf Hf O O O Hf O O O O O O O Hf O O Hf Hf Hf Hf O O Hf Hf O O O Hf Hf O O O O O O Hf O O Hf Hf O O O O Hf O O Hf O O O Hf O Hf O Ba O O In O O Ba In O", "tags": "010100010111011111010101011000001110111100011011101101011010000110011010122222112222222112211212121211111112222112212221112122121212211111221111111111111", "positions_angstrom": [[0.085, 1.847, 6.363], [1.048, 8.132, 9.401], [5.733, 1.923, 9.025], [1.52, 2.079, 11.107], [9.48, 2.924, 5.731], [9.494, 8.159, 6.302], [8.336, 3.964, 6.358], [0.859, 8.825, 12.421], [6.788, 7.422, 6.073], [2.851, 3.054, 11.263], [6.846, 2.195, 10.143], [4.35, 1.834, 13.738], [6.843, 3.628, 5.784], [4.231, 7.584, 12.645], [5.188, 7.685, 11.354], [1.78, 7.796, 13.285], [5.915, 6.195, 11.31], [9.88, 8.233, 12.643], [8.656, 5.58, 6.254], [7.379, 7.484, 13.156], [0.212, 9.227, 6.654], [0.498, 3.38, 11.262], [4.4, 2.756, 8.63], [10.06, 3.412, 12.565], [8.275, 7.118, 6.734], [8.791, 7.131, 9.793], [1.301, 8.838, 10.84], [4.267, 8.167, 5.291], [3.259, 9.254, 6.042], [3.869, 7.798, 8.41], [1.657, 8.867, 5.93], [5.261, 3.991, 6.045], [8.285, 2.383, 14.15], [8.372, 5.747, 10.5], [0.825, 10.355, 12.989], [4.216, 2.88, 5.42], [5.87, 9.169, 11.522], [6.317, -0.011, 12.313], [7.113, 5.103, 11.252], [3.607, 3.337, 9.884], [1.594, 2.156, 5.814], [10.28, 0.24, 6.167], [2.362, 7.375, 8.838], [4.637, 7.855, 9.83], [2.945, 1.632, 14.502], [8.092, 7.309, 8.355], [8.328, 1.748, 9.632], [3.955, 2.671, 12.357], [6.682, 3.771, 10.449], [3.715, 9.208, 7.612], [8.79, 3.811, 13.583], [8.282, 8.361, 10.711], [5.203, 6.975, 5.97], [7.572, 4.506, 12.696], [8.313, 3.641, 7.939], [7.869, 10.042, 12.828], [8.317, 8.431, 12.36], [0.012, 2.103, 7.964], [10.389, 7.024, 9.609], [4.516, 6.73, 7.41], [3.172, 1.799, 6.09], [5.078, 5.465, 5.345], [3.427, 1.845, 7.702], [1.835, 4.348, 11.606], [10.122, 3.625, 9.948], [3.462, 0.288, 5.534], [4.916, 3.97, 7.657], [5.189, 0.472, 13.356], [6.57, 1.284, 11.416], [9.313, 2.744, 8.832], [3.262, 7.633, 13.984], [0.502, 9.185, 8.272], [10.11, 9.557, 15.231], [4.201, 3.956, 20.635], [1.724, 2.201, 22.393], [4.533, 5.706, 22.446], [9.783, 2.199, 22.447], [1.724, 5.704, 22.393], [5.229, 0.431, 16.675], [9.354, 5.633, 17.144], [3.09, 9.203, 20.92], [6.973, 9.205, 22.391], [5.678, 7.452, 22.021], [0.427, 3.948, 22.022], [4.201, 0.454, 20.636], [1.673, 7.454, 20.434], [0.426, 7.45, 22.021], [-0.016, 7.288, 16.776], [8.071, 2.201, 18.731], [0.429, 0.449, 22.022], [8.341, 9.202, 20.919], [9.293, 4.907, 14.628], [2.816, 2.204, 18.735], [9.453, 0.45, 20.635], [4.325, 2.364, 16.677], [6.923, 7.45, 20.434], [2.802, 3.964, 16.736], [1.724, 9.201, 22.393], [0.303, 9.37, 18.186], [6.975, 5.705, 22.394], [8.014, 3.972, 16.831], [2.849, 9.265, 18.808], [6.653, 4.015, 18.334], [5.298, 4.22, 16.767], [5.579, 2.252, 18.304], [1.322, 7.461, 18.349], [1.477, 3.892, 18.314], [3.09, 5.705, 20.92], [5.676, 0.452, 22.022], [4.532, 9.202, 22.446], [6.971, 2.201, 22.391], [4.067, 9.196, 17.039], [9.259, 8.967, 16.919], [9.784, 5.7, 22.444], [1.673, 3.952, 20.436], [5.496, 5.798, 18.623], [8.34, 2.199, 20.921], [8.341, 5.7, 20.919], [4.53, 2.206, 22.448], [5.562, 9.232, 18.487], [2.732, 7.48, 17.019], [5.25, 7.451, 16.695], [9.451, 3.948, 20.636], [0.128, 1.661, 15.43], [3.09, 2.205, 20.919], [6.923, 0.452, 20.435], [0.094, 4.031, 16.789], [5.676, 3.954, 22.023], [9.302, 2.322, 16.91], [6.921, 3.954, 20.437], [8.072, 5.717, 18.767], [1.673, 0.455, 20.435], [9.452, 7.451, 20.632], [6.639, 7.484, 18.308], [8.072, 9.155, 18.7], [2.784, 5.622, 18.777], [6.721, 0.475, 18.205], [0.261, 2.033, 18.282], [4.202, 7.454, 20.633], [9.783, 9.2, 22.446], [1.564, 0.488, 18.421], [0.279, 5.657, 18.638], [3.993, 5.805, 17.151], [2.625, 0.298, 16.752], [1.481, 4.321, 14.529], [7.952, 7.321, 16.697], [8.251, 0.452, 16.745], [1.659, 0.034, 14.93], [3.518, 6.234, 14.784], [3.41, 8.985, 14.9], [6.409, 5.88, 14.712], [9.355, 0.617, 14.094], [5.152, 2.713, 14.805]]}, "run_times": ["melt and quench of 2 cells with the learned potential PET-MAD, 64 runs (153 atoms): 2,117 to 4,718 s each on 4 vCPUs (AMD EPYC, Intel Xeon).", "r²SCAN relaxation, 128 runs (153 atoms): 93 to 873 s each on 16 vCPUs (AMD EPYC, Intel Xeon).", "HSE06 single point, 4 runs (153 atoms): 339 to 853 s each on 16 vCPUs (AMD EPYC, Intel Xeon)."]}